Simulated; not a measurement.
{"formula": "Ca3UO6", "space_group": "P2_1/c", "property": "electric field gradients and quadrupole couplings", "method": {"name": "r²SCAN", "program": "dft", "known_error": "In our tests on 74 crystals, 83 quadrupole couplings of various elements lay typically 10% from the measured ones, and within 25% four times in five, though small ones can be far off."}, "notes": ["The gradients are for atoms at rest. Vzz is the tensor's principal value of largest size. A coupling is the size of eQVzz/h, for the isotope's tabulated quadrupole moment Q (Stone, IAEA, INDC(NDS)-0833, 2021). A site's number counts its element's sites in the structure's order. The gradients are calculated with harder PAW data than usual, which can change the gradients at elements other than U by about a tenth.", "Spin–orbit coupling is left out, which can move the gradients at and beside U. In our tests it moved some heavy elements' by next to nothing, and Bi's in Bi₂Se₃ by over half.", "The remaining notes are on the crystal's structure and ground state.", "A real form can lie above another if it is made at high pressure or temperature. DFT can also misrank two forms, as r²SCAN puts rutile above anatase, and hcp Co above bcc.", "Where empty 5f levels set the gap, that in r²SCAN can be far narrower than a hybrid functional's, and we haven't tested it against measurement.", "With spin–orbit coupling a gap in r²SCAN is usually too narrow, so it needn't be nearer the real one than the gap without."], "caution": "Some of these results are doubtful; see the notes after them.", "structure": {"cell": {"a": 5.713, "b": 5.954, "c": 10.013, "beta": 123.97}, "sites": [["Ca", "2a", 0, 0, 0], ["Ca", "4e", 0.224, 0.0541, 0.7409], ["U", "2d", 0.5, 0, 0.5], ["O", "4e", 0.1482, 0.1786, 0.4444], ["O", "4e", 0.2398, 0.7145, 0.4172], ["O", "4e", 0.3979, 0.0705, 0.2677]], "relaxed_in": "r²SCAN", "starting_structure": "a calculated one from the Materials Project"}, "values": {"sites": {"Ca1": {"Vzz_1e21_V_per_m2": 2.17, "asymmetry": 0.73, "isotope": "43Ca", "quadrupole_coupling_size_MHz": 2.15, "highest_NQR_line_MHz": 0.434}, "Ca2": {"Vzz_1e21_V_per_m2": -3.19, "asymmetry": 0.86, "isotope": "43Ca", "quadrupole_coupling_size_MHz": 3.15, "highest_NQR_line_MHz": 0.622}, "U": {"Vzz_1e21_V_per_m2": 20.3, "asymmetry": 0.53, "Vzz_axis": "at 45° to its shortest bond (to O)"}, "O1": {"Vzz_1e21_V_per_m2": -1.35, "asymmetry": 0.53, "isotope": "17O", "quadrupole_coupling_size_MHz": 0.834, "highest_NQR_line_MHz": 0.239}, "O2": {"Vzz_1e21_V_per_m2": -1.35, "asymmetry": 0.09, "isotope": "17O", "quadrupole_coupling_size_MHz": 0.838, "highest_NQR_line_MHz": 0.251}, "O3": {"Vzz_1e21_V_per_m2": 0.96, "asymmetry": 0.53, "isotope": "17O", "quadrupole_coupling_size_MHz": 0.594, "highest_NQR_line_MHz": 0.17}}}, "ground_state": {"method": "r²SCAN", "program": "dft", "energy_above_hull_meV_per_atom": 25, "magnetic_order": "none"}, "notes_on_the_results": {"notes": ["Where the asymmetry is near 1, Vzz's sign and axis say little.", "The remaining notes are on the crystal's structure and ground state.", "The crystal lies 25 meV per atom above another structure of this formula, one from the Materials Project in space group R-3."]}, "run_times": {"this_property": ["r²SCAN single point with electric field gradients (20 atoms, 140 k-points, 800 eV cutoff): 21 s on 16 vCPUs (AMD EPYC)."]}}